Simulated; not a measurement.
{"what": "The passage of one V atom through graphene with a divacancy whose 4 rim atoms are replaced by O.", "series": ["Metals through graphene with a divacancy whose 4 rim atoms are replaced by O (the metal changes)", "V through openings in graphene (the opening changes)"], "method": "Plane-wave PAW DFT in our DFT code, with a smooth cutoff about 540 eV, Gaussian smearing of 0.05 eV, a dipole correction and a search for lower electronic states at each minimum and top. Structures, and every value that names no other method, are from r²SCAN+rVV10 on a shifted 2×2 k-mesh, at its own lattice constant. The values of HSE06+rVV10, rev-vdW-DF2, RPBE are single points at those structures, and not their own minima or saddles. HSE06's rVV10 has our DFT code's own fitted damping. RPBE has no dispersion. Each value under energies includes the change that r²SCAN+rVV10 gave on a shifted 4×4 k-mesh. The periodic cell is neutral, with one guest, and the sheet free-standing, with no substrate, metal film or field. Energies are static, with no zero-point or thermal terms, and with collinear spin and no spin–orbit coupling.", "search": "The learned potential PET-MAD-S 1.6 proposed the structures: it dropped the atom on up to ten spots of each face (or of one, where they're alike) and put it at 16 random places in the sheet, all within 2.5 Å of the defect's middle, and relaxed 13 ways through, of which 1 had its minima relaxed in DFT. The minima and tops given here were then relaxed in r²SCAN+rVV10, with every atom free and the cell fixed, the tops by a climbing elastic band. The atom was also dropped into the widest channel, and straight over the potential's best landing, in r²SCAN+rVV10 itself. The path is the lowest over all those hops, which may be joined through copies by symmetry. Hops that looked far lower than the highest weren't climbed. No path was tried on which the atom stays behind in place of one of the sheet's, so a lower route may exist. The landings and the path were chosen on the coarser k-mesh. In choosing the deepest minimum, one more within 0.15 eV of the lowest was also compared on the finer one.", "lab_check": "The barriers are unchecked, as we found no measured one for a metal's passage through a known opening. Against related measurements, mostly on supported sheets or bulk crystals, r²SCAN+rVV10 missed two of our marks. Taking a top under the free atom's energy plus 0.3 eV as passable, it gave 4 of 5 reported outcomes (3 of them inferred with DFT's help), but not the only one that was blocked, Au at bilayer silica. For K on graphene it gave a binding 46% (0.46 eV) stronger, and a height just over 7% lower, than those on graphite, against marks of 25% and 7%. It met our marks on 6 bond lengths in graphene's holes (1.2% off on average; 4 are EXAFS fits of N-doped carbon powders) and on adatoms' sites and magnetism (5 of 6 right, but not Co's site).", "known_errors": "The search can miss a lower path or minimum. A second one, with other random starts and twice the effort, moved 5 of 58 random cases' barriers by over 0.1 eV: one down by 0.4 eV (53%), and four up by 8 to 14%. Another learned potential led DFT to a barrier over 0.1 eV lower in 2 of 27 (by 4 to 5%), and to such a deeper minimum in 1 of 28 (by 7% of its binding). Cells about twice as large moved 10 barriers by 0.05 eV on average (1.5% of their mean, but 45% of the smallest), and their binding energies by up to 7%, though the cases that depend most on the k-mesh weren't among them. In 4 cases VASP, on the same structures, differed by up to 0.02 eV in the barrier (at most 8%) and up to 0.13 eV in the binding energy (29% of that one).", "definitions": "A minimum counts if the guest has pulled none of the sheet's atoms from its place and lies within 3.3 Å of the defect's axis, or else only where no other was found. A landing is the lowest such one that an atom dropped from that side relaxed into, which can lie within the sheet, or at which the proposed paths stopped at over 0.5 Å from the middle on that side, if the way from there has the same top. A barrier is the path's top over that landing, so it leaves out the energy to get away again afterwards. The binding energy is the free atom's and the empty sheet's, less that of the deepest minimum that counts, which needn't lie on the path. A height is over the sheet's middle plane, as that lies about the atom. The solid metal is bcc V.", "empty_sheet": {"cell": "C66O4", "unstrained_lattice_constant_A": 2.455, "faces_are_alike": true, "widest_straight_channel_radius_to_the_nuclei_A": 1.9, "buckling_A": 0.01, "cell_moment_muB": {"r²SCAN+rVV10": 0.0, "HSE06+rVV10": 0.0, "rev-vdW-DF2": 0.0, "RPBE": 0.0}, "work_function_of_the_upper_face_eV": 3.96, "about": "This is the lowest form that was found from starts near the plain cut. One whose atoms have hopped to other sites could be lower.", "largest_move_as_the_opening_relaxed_A": 0.1}, "free_atom_moment_muB": {"r²SCAN+rVV10": 5.0, "HSE06+rVV10": 5.0, "rev-vdW-DF2": 5.0, "RPBE": 5.0}, "outcome": "In r²SCAN+rVV10 the opening holds the atom 1.9 eV more tightly than the perfect sheet does, so getting away costs more than passing.", "energies": {"barrier_from_above_eV": {"r²SCAN+rVV10": 0.05, "HSE06+rVV10": 0.03, "rev-vdW-DF2": 0.07, "RPBE": 0.12}, "binding_energy_eV": {"r²SCAN+rVV10": 3.02, "HSE06+rVV10": 2.2, "rev-vdW-DF2": 3.33, "RPBE": 2.57}, "top_over_the_free_atom_eV": {"r²SCAN+rVV10": -1.96, "HSE06+rVV10": -1.73, "rev-vdW-DF2": -1.88, "RPBE": -0.72}, "top_over_the_deepest_minimum_eV": {"r²SCAN+rVV10": 1.06, "HSE06+rVV10": 0.47, "rev-vdW-DF2": 1.45, "RPBE": 1.86}, "deepest_minimum_over_the_solid_metal_eV": {"r²SCAN+rVV10": 1.89}, "top_over_the_solid_metal_eV": {"r²SCAN+rVV10": 2.96}, "deepest_minimum_over_an_adatom_on_the_perfect_sheet_eV": {"r²SCAN+rVV10": -1.94, "HSE06+rVV10": -1.44, "rev-vdW-DF2": -2.06, "RPBE": -1.92}, "top_over_an_adatom_on_the_perfect_sheet_eV": {"r²SCAN+rVV10": -0.87, "HSE06+rVV10": -0.97, "rev-vdW-DF2": -0.62, "RPBE": -0.06}}, "agreement": {"barrier_from_above": "The 4 functionals span 0.09 eV, and agree on the sign.", "binding_energy": "The 4 functionals span 1.13 eV (37% of r²SCAN+rVV10's value), and agree on the sign.", "top_over_the_free_atom": "The 4 functionals span 1.24 eV (63% of r²SCAN+rVV10's value), and agree on the sign."}, "landing_from_above": {"height_A": 0.51, "nearest_neighbours_A": {"O": [1.99, 1.99, 1.99, 1.99]}, "guest_hirshfeld_moment_muB": 3.27, "guest_bader_charge_e": 1.11, "largest_move_of_a_sheet_atom_A": 0.29, "cell_moment_muB": {"r²SCAN+rVV10": 4.0, "HSE06+rVV10": 4.0, "rev-vdW-DF2": 3.98, "RPBE": 3.98}, "about_the_moments": "On the finer k-mesh r²SCAN+rVV10 gives the cell 3.59 μB, so these moments, and the splitting of any levels, come partly from the coarser one.", "work_function_of_the_upper_face_eV": 3.67}, "deepest_minimum": {"height_A": -0.0, "nearest_neighbours_A": {"O": [1.85, 1.85], "C": [1.88, 1.88, 2.14]}, "guest_hirshfeld_moment_muB": 0.86, "guest_bader_charge_e": 1.78, "sheet_bonds_opened": ["C–O from 1.38 to 2.45 Å", "C–O from 1.38 to 2.45 Å"], "largest_move_of_a_sheet_atom_A": 1.25, "cell_moment_muB": {"r²SCAN+rVV10": 1.0, "HSE06+rVV10": 1.0, "rev-vdW-DF2": 1.0, "RPBE": 1.0}, "work_function_of_the_upper_face_eV": 4.13}, "top_of_the_path": {"height_A": 0.0, "nearest_neighbours_A": {"O": [1.97, 1.97, 1.97, 1.97]}, "guest_hirshfeld_moment_muB": 3.2, "guest_bader_charge_e": 1.13, "largest_move_of_a_sheet_atom_A": 0.2, "cell_moment_muB": {"r²SCAN+rVV10": 4.0, "HSE06+rVV10": 4.0, "rev-vdW-DF2": 3.99, "RPBE": 3.99}, "about_the_moments": "On the finer k-mesh r²SCAN+rVV10 gives the cell 3.6 μB, so these moments, and the splitting of any levels, come partly from the coarser one.", "work_function_of_the_upper_face_eV": 3.66, "energy_of_bending_the_sheet_alone_eV": 0.55}, "path": {"about": "From above to below, in r²SCAN+rVV10, without the finer mesh. Energies count from the landing from above, and the images' include the smearing's entropy.", "steps": [{"minimum_eV": 0.0, "height_A": 0.51, "nearest_neighbours_A": {"O": [1.99, 1.99, 1.99, 1.99]}}, {"hop": "climbed", "top_eV": 0.04, "images_height_A": [0.51, 0.43, 0.0, -0.38, -0.51], "images_eV": [0.0, 0.01, 0.04, 0.02, 0.0], "images_cell_moment_muB": [4.0, 4.0, 4.0, 4.0, 4.0]}, {"minimum_eV": 0.0, "height_A": -0.51, "nearest_neighbours_A": {"O": [1.99, 1.99, 1.99, 1.99]}}], "crosses_this_far_from_the_axis_A": 0.0, "higher_paths_tops_eV": [0.62]}, "structures": {"about": "Cartesian positions in Å, from r²SCAN+rVV10, of the guest and of 24 of the sheet's atoms about its way.", "cell": [[14.728, 0.0, 0.0], [-7.364, 12.755, 0.0], [0.0, 0.0, 14.0]], "empty": ["C -1.78 2.49 0.00", "O -0.58 1.81 0.00", "C -1.82 3.88 0.00", "C 1.82 -3.88 0.00", "O 0.58 -1.81 0.00", "C 1.78 -2.49 0.00", "O 1.86 0.41 0.00", "C 3.04 -0.30 0.00", "C 0.63 2.48 0.00", "C 1.84 1.78 0.00", "C -0.59 4.62 0.00", "C 0.63 3.90 0.00", "C 2.98 -1.72 0.00", "C 4.27 0.37 0.00", "C 3.06 2.49 0.00", "C -4.27 -0.37 0.00", "C -3.06 -2.49 0.00", "C -3.04 0.30 0.00", "O -1.86 -0.41 0.00", "C -2.98 1.72 0.00", "C -0.63 -3.90 0.00", "C 0.59 -4.62 0.00", "C -1.84 -1.78 0.00", "C -0.63 -2.48 0.00"], "landing_from_above": ["V 0.00 0.00 0.64", "C -1.81 2.52 0.13", "O -0.55 1.88 0.28", "C -1.82 3.90 0.05", "C 1.82 -3.90 0.04", "O 0.55 -1.88 0.25", "C 1.81 -2.52 0.12", "O 1.90 0.47 0.27", "C 3.08 -0.31 0.13", "C 0.67 2.55 0.08", "C 1.87 1.85 0.08", "C -0.60 4.64 0.01", "C 0.64 3.94 -0.01", "C 2.98 -1.72 0.10", "C 4.29 0.38 0.05", "C 3.10 2.52 -0.01", "C -4.29 -0.38 0.04", "C -3.10 -2.52 -0.03", "C -3.08 0.31 0.11", "O -1.90 -0.47 0.25", "C -2.98 1.72 0.10", "C -0.64 -3.94 -0.03", "C 0.60 -4.64 0.00", "C -1.87 -1.85 0.05", "C -0.67 -2.55 0.06"], "deepest_minimum": ["V -1.33 0.77 -0.01", "C -1.97 2.52 -0.27", "O -0.19 1.63 1.16", "C -1.87 3.90 -0.07", "C 1.83 -3.89 -0.01", "O 0.62 -1.86 -0.24", "C 1.81 -2.50 -0.07", "O 1.92 0.39 0.24", "C 3.07 -0.31 0.07", "C 0.73 2.41 0.56", "C 1.92 1.77 0.25", "C -0.62 4.57 0.11", "C 0.61 3.84 0.28", "C 3.00 -1.73 0.00", "C 4.29 0.36 0.02", "C 3.10 2.49 0.07", "C -4.31 -0.33 0.07", "C -3.02 -2.45 -0.29", "C -3.17 0.45 0.25", "O -1.51 -0.66 -1.17", "C -3.18 1.84 0.00", "C -0.61 -3.93 -0.06", "C 0.61 -4.62 0.00", "C -1.72 -1.84 -0.56", "C -0.58 -2.55 -0.25"], "top_of_the_path": ["V 0.00 0.00 0.00", "C -1.81 2.52 0.07", "O -0.55 1.88 0.18", "C -1.82 3.91 0.07", "C 1.82 -3.91 -0.06", "O 0.55 -1.88 -0.18", "C 1.81 -2.52 -0.07", "O 1.90 0.46 0.18", "C 3.09 -0.31 0.07", "C 0.67 2.56 0.14", "C 1.88 1.86 0.14", "C -0.60 4.64 0.09", "C 0.64 3.95 0.11", "C 2.98 -1.72 0.00", "C 4.29 0.38 0.06", "C 3.10 2.53 0.11", "C -4.29 -0.38 -0.07", "C -3.10 -2.53 -0.11", "C -3.09 0.31 -0.07", "O -1.90 -0.46 -0.18", "C -2.98 1.72 0.00", "C -0.64 -3.95 -0.11", "C 0.60 -4.64 -0.09", "C -1.88 -1.86 -0.14", "C -0.67 -2.56 -0.14"]}, "run_times": ["relaxation with r²SCAN+rVV10 in our DFT code (2 atoms): 4 s on 8 vCPUs (AMD EPYC).", "starting structures, relaxed by the learned potential PET-MAD-S 1.6 (70 atoms): 58 s on 4 vCPUs (AMD EPYC).", "r²SCAN+rVV10 relaxations in our DFT code, with searches for lower electronic states, 10 runs (70 to 71 atoms): 95 to 457 s each on 16 vCPUs (AMD EPYC, Intel Xeon).", "a search for resting places and paths, by the learned potential PET-MAD-S 1.6 (71 atoms): 1,093 s on 8 vCPUs (AMD EPYC).", "r²SCAN+rVV10 climbing elastic band in our DFT code, with a search for lower electronic states at its top, 3 runs (71 atoms): 925 to 1,988 s each on 16 vCPUs (AMD EPYC, Intel Xeon).", "single points in our DFT code, with searches for lower electronic states, by r²SCAN+rVV10, rev-vdW-DF2, RPBE, 6 runs (1 to 71 atoms): 98 to 803 s each on 16 vCPUs (AMD EPYC, Intel Xeon, Intel Xeon Platinum 8488C).", "HSE06+rVV10 single point in our DFT code, started from r²SCAN+rVV10's, with searches for lower electronic states, 3 runs (71 atoms): 769 to 2,034 s each on 16 vCPUs (AMD EPYC, Intel Xeon).", "single points in our DFT code, with searches for lower electronic states, by r²SCAN+rVV10 (70 atoms): 133 s on 16 vCPUs (AMD EPYC 9755).", "HSE06+rVV10 single point in our DFT code, started from r²SCAN+rVV10's, with searches for lower electronic states, 2 runs (1 to 70 atoms): 18 to 37 s each on one H200.", "r²SCAN+rVV10 relaxation of the solid metal in our DFT code (1 atoms): 16 s on 8 vCPUs (AMD EPYC)."]}